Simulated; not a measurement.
{"formula": "BaYCuTe3", "space_group": "Cmcm", "property": "point defect", "of": {"defect": "Cu vacancy"}, "method": {"name": "DD-RSH-CAM supercell at one k-point, with the atoms held where r²SCAN+rVV10 left them after a search in PBEsol, and corrected for its size", "program": "VASP 6.6.1, with our DFT code for the band gap and the permittivities, and pydefect 0.10.1 for the correction"}, "notes": ["Charges from +1 to −1 were calculated, in a supercell of 48 atoms whose images lie 9.9 Å apart. There, at one mean-value k-point, away from Γ, VASP relaxed seven defect structures with PBEsol, and then, with r²SCAN+rVV10, the best at each charge that the defect held. A relaxation stops, often at its first step in the second functional, once it is predicted to gain under 4 meV more in the first or 8 meV in the second, and that gain is counted. One that runs out of steps may have up to 50 meV left. The size correction (after Kumagai and Oba) uses a static permittivity of 13.5 to 17.6 by axis.", "A shallow level's depth isn't the hybrid's own, since the model takes its mass and permittivity from the study in r²SCAN.", "The remaining notes are on the crystal's structure and ground state.", "r²SCAN+rVV10 puts Cu's and Ag's filled d levels too high, so such a compound's gap is typically 0.6 to 1.1 eV too narrow, and can close.", "With spin–orbit coupling a gap in r²SCAN+rVV10 is usually too narrow, so it needn't be nearer the real one than the gap without."], "caution": "Some of these results are doubtful; see the notes after them.", "values": {"host_band_gap_eV": 1.36, "stable_charges": [0, -1], "transition_levels": [{"charges": "0/-1", "above_valence_band_eV": 0.02, "below_conduction_band_eV": 1.34, "kind": "shallow acceptor"}]}, "structure": {"cell": {"a": 4.41, "b": 14.79, "c": 11.355}, "sites": [["Ba", "4c", 0, 0.2507, 0.25], ["Y", "4a", 0, 0, 0], ["Cu", "4c", 0, 0.5334, 0.25], ["Te", "4c", 0, 0.9306, 0.25], ["Te", "8f", 0, 0.3625, 0.5613]], "relaxed_in": "r²SCAN+rVV10", "starting_structure": "a measured one from the Crystallography Open Database"}, "ground_state": {"method": "r²SCAN+rVV10", "program": "our DFT code", "energy_above_hull_meV_per_atom": 0, "magnetic_order": "none"}, "notes_on_the_results": {"notes": ["VASP then ran DD-RSH-CAM on two of the defect's structures and on the perfect cell, with the atoms held. Those are the states that were stable in r²SCAN or might become so, and the hybrid hasn't tested any other charge. The valence-band top is the perfect cell's highest level, moved by r²SCAN's step from its k-point to the true top, and the gap of 1.4 eV is DD-RSH-CAM's by our DFT code. These values leave out spin–orbit coupling, which narrows the ground state's gap by 0.19 eV. DD-RSH-CAM's share of exact exchange falls from 100% at short range to 12% at long range, which is the inverse of the crystal's electronic permittivity, and is half way between at 0.4 Å. In our tests DD-RSH-CAM gives Cu₂O its measured gap, but makes those of CuCl, CuBr and CuI 0.5 to 0.8 eV too wide.", "As the Fermi level rises through the gap, the defect's charge goes from 0 to −1. (0/−1) is shallow: no deeper state of its hole was found, and a hydrogen-like model with a calculated band mass of 0.41 free-electron masses binds it by roughly 0.023 eV. No positive state was found to be stable in the gap.", "Counting from the valence-band top, the study from r²SCAN+rVV10's energies, in HSE06's gap of 1.2 eV, has (0/−1) shallow, about 0.023 eV from the valence-band top by a hydrogen-like model.", "At a charge of −1, its 4 nearest Te (at first 2.64 to 2.68 Å away) move about 0.1 Å outwards.", "In DD-RSH-CAM some of the charge is in a band at a charge of 0, so that state is left out.", "These further numbers aren't settled. A state at a charge of 0 isn't counted, since some of the charge is in a band. If it is counted, then by DD-RSH-CAM's own states, at 0 and −1, (0/−1) lies 0.05 eV above the valence-band top. The energy of so spread a hole depends on the cell. At its one k-point, the perfect crystal's highest filled level lies 0.28 eV below the valence-band top, and the hole gains up to 0.20 eV by exchange with itself."], "on_the_method": {"known_error": "This sort of defect wasn't checked systematically, but donors' levels deeper than 0.1 eV were 0.4 eV from measured ones on average, and anion vacancies' 0.2 eV."}}, "run_times": {"this_property": ["Our DFT code, r²SCAN DFPT permittivity and Born charges with their ground state (12 atoms, 80 k-points, 605-point k-mesh for the density and further k-points of its own for the field's response): 2.6 min on 16 vCPUs (AMD EPYC).", "Our DFT code, RPA@r²SCAN dielectric matrix at one q-point with its ground state (12 atoms, 3 k-points, 1,545 empty bands, 150 eV screening cutoff): 56 s on 16 vCPUs (AMD EPYC).", "Our DFT code, DD-RSH-CAM single point (12 atoms, 48 k-points): 2.6 min on 16 vCPUs (AMD EPYC).", "Our DFT code, DD-RSH-CAM's screened stand-in single point with band energies (12 atoms, 48 k-points, bands at 1 k-point): 4.0 min on 16 vCPUs (AMD EPYC).", "Our DFT code, r²SCAN single point, 2 runs (12 atoms): 10 s (24 k-points) and 18 s (120 k-points) on 4 vCPUs (AMD EPYC).", "Our DFT code, r²SCAN single point with band energies (12 atoms, 80 k-points, bands at 82 k-points): 15 s on 16 vCPUs (AMD EPYC).", "Our DFT code, r²SCAN single point with band energies (12 atoms, 80 k-points, bands at 17 k-points): 11 s on 4 vCPUs (AMD EPYC).", "Our DFT code, HSE06 single point with band energies (12 atoms, 48 k-points, bands at 1 k-point): 3.0 min on 16 vCPUs (AMD EPYC).", "Our DFT code, HSE06 single point (12 atoms, 48 k-points): 2.6 min on 16 vCPUs (AMD EPYC).", "Our DFT code, r²SCAN single point with band energies (12 atoms, 81 k-points, bands at 4 k-points): 20 s on 4 vCPUs (AMD EPYC).", "Our DFT code, r²SCAN DFPT Γ-point phonons, permittivity and Born charges with their ground state (12 atoms, 80 k-points, 605-point k-mesh for the density and further k-points of its own for the field's response): 2.7 min on 16 vCPUs (AMD EPYC).", "pydefect, finite-size charge corrections, 7 runs: 2 to 4 s each on 4 vCPUs (AMD EPYC), summing to 23 s.", "Its runs, timed or not, include those on the perfect crystal, and the semilocal search for the defect's structures."]}}